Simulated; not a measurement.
{"formula": "MgB4", "space_group": "Pnma", "property": "Seebeck coefficient against doping and temperature", "of": {"carriers": "holes"}, "method": {"name": "Boltzmann equation at a constant relaxation time, on HSE06's bands with spin–orbit coupling, as our own script fitted them to its levels and r²SCAN's", "program": "The DFT code and BoltzTraP2 26.3.1", "known_error": "In our tests on 16 doped crystals with gaps under 1 eV in r²SCAN, it missed 66 measured coefficients by 20 μV/K in the median, and nine in ten by under 70."}, "notes": ["BoltzTraP2 interpolated the bands from 494 k-points that symmetry leaves distinct, and misses further points near the edges by about 2 meV.", "Each mass is that of one parabolic band with as many holes and the same conductivity or Seebeck coefficient. Those are of the holes alone, and count the undoped crystal's own among them.", "The values without an axis are for grains of all orientations side by side.", "While one sign of carrier conducts, the coefficient depends on how the relaxation time changes with energy, and not on its length. The second set of values has scattering in proportion to the density of states, which in doped crystals missed measurements by more, nearly always falling short, and sometimes had the wrong sign.", "The highest power factor is sought among the dopings of 10¹⁷ to 10²¹ per cm³ that give the coefficient the carriers' own sign, and leave the Fermi level within 0.5 eV of the gap.", "Doping only moves the Fermi level in the static crystal's bands, which is crude at 10²¹ per cm³. Phonon drag and polarons are left out, and whether the crystal can be so doped or so heated isn't calculated."], "caution": "Some of these results are doubtful; see the notes after them.", "values": {"net_doping_per_cm3": [1e+18, 1e+19, 1e+20, 1e+21], "seebeck_coefficient_microvolt_per_K": {"300 K": [359, 172, 48, null], "600 K": [440, 252, 92, null], "900 K": [201, 292, 128, null]}, "seebeck_coefficient_with_scattering_by_density_of_states_microvolt_per_K": {"300 K": [313, 134, 27, null], "600 K": [399, 208, 58, null], "900 K": [370, 253, 87, null]}, "seebeck_coefficient_by_axis_microvolt_per_K": {"a": {"300 K": [354, 167, 43, null], "600 K": [437, 244, 83, null], "900 K": [402, 290, 117, null]}, "b": {"300 K": [381, 192, 60, null], "600 K": [452, 279, 111, null], "900 K": [-103, 298, 152, null]}, "c": {"300 K": [363, 176, 50, null], "600 K": [443, 258, 97, null], "900 K": [137, 296, 136, null]}}, "conductivity_over_relaxation_time_1e18_per_ohm_m_s": {"300 K": [0.1, 1.0, 8.7, null], "600 K": [0.097, 0.94, 8.5, null], "900 K": [0.21, 0.92, 8.3, null]}, "conductivity_over_relaxation_time_by_axis_1e18_per_ohm_m_s": {"a": {"300 K": [0.21, 2.0, 16, null], "600 K": [0.19, 1.8, 15, null], "900 K": [0.32, 1.7, 14, null]}, "b": {"300 K": [0.042, 0.44, 5.5, null], "600 K": [0.049, 0.49, 5.6, null], "900 K": [0.19, 0.55, 5.7, null]}, "c": {"300 K": [0.052, 0.52, 4.9, null], "600 K": [0.052, 0.51, 4.8, null], "900 K": [0.13, 0.51, 4.7, null]}}, "undoped_seebeck_coefficient_microvolt_per_K": {"600 K": 99, "900 K": 54}, "undoped_seebeck_coefficient_with_scattering_by_density_of_states_microvolt_per_K": {"600 K": 543, "900 K": 372}, "undoped_seebeck_coefficient_by_axis_microvolt_per_K": {"a": {"600 K": 572, "900 K": 399}, "b": {"600 K": -403, "900 K": -290}, "c": {"600 K": -52, "900 K": -32}}, "undoped_conductivity_over_relaxation_time_1e18_per_ohm_m_s": {"600 K": 0.012, "900 K": 0.18}, "undoped_conductivity_over_relaxation_time_by_axis_1e18_per_ohm_m_s": {"a": {"600 K": 0.016, "900 K": 0.23}, "b": {"600 K": 0.013, "900 K": 0.2}, "c": {"600 K": 0.0076, "900 K": 0.11}}, "undoped_carriers_of_each_sign_per_cm3": {"600 K": 7.9e+16, "900 K": 1.3e+18}, "fermi_level_below_the_valence_band_top_eV": {"300 K": [-0.04, 0.03, 0.21, null], "600 K": [-0.14, -0.01, 0.2, null], "900 K": [-0.21, -0.07, 0.18, null]}, "conductivity_mass_in_electron_masses": {"300 K": [0.28, 0.28, 0.32, null], "600 K": [0.29, 0.3, 0.33, null], "900 K": [0.31, 0.31, 0.34, null]}, "seebeck_mass_in_electron_masses": {"300 K": [0.35, 0.35, 0.35, null], "600 K": [0.35, 0.35, 0.35, null], "900 K": [0.35, 0.35, 0.35, null]}, "highest_power_factor_over_relaxation_time_1e10_W_per_m_K2_s": {"300 K": 3.0, "600 K": 7.9, "900 K": 14}, "doping_at_that_power_factor_per_cm3": {"300 K": 1e+19, "600 K": 4e+19, "900 K": 8e+19}, "seebeck_coefficient_at_that_power_factor_microvolt_per_K": {"300 K": 145, "600 K": 142, "900 K": 141}, "gap_of_these_bands_eV": 0.67}, "structure": {"cell": {"a": 5.483, "b": 4.38, "c": 7.398}, "sites": [["Mg", "4c", 0.043, 0.25, 0.1386], ["B", "4c", 0.0521, 0.25, 0.6478], ["B", "4c", 0.2214, 0.25, 0.8477], ["B", "8d", 0.1328, 0.0581, 0.4372]], "relaxed_in": "r²SCAN", "starting_structure": "a measured one from the Crystallography Open Database"}, "ground_state": {"method": "r²SCAN", "program": "dft", "energy_above_hull_meV_per_atom": 0, "magnetic_order": "none"}, "notes_on_the_results": {"notes": ["The bands are r²SCAN's, corrected by a fit to HSE06's own levels at 51 k-points. Near the edges the fit misses a point that is left out of it by about 2 meV, on average.", "The bands have a gap of 0.67 eV, against a gap of 0.44 eV in r²SCAN with spin–orbit coupling. HSE06 was made self-consistent on a thin k-mesh, which can widen a narrow gap by about 0.05 eV.", "Within 0.3 eV of their top, the valence bands have maxima at Γ (one valley).", "The undoped crystal's own electrons and holes change the coefficient by 10 μV/K or more up to 10¹⁹ per cm³ at 900 K, and the second set's often at heavier doping and lower temperature too. Those values hang on the gap, and on giving electrons and holes the same relaxation time.", "The undoped values hang on the gap, and the coefficient above all on the assumption that electrons and holes have the same relaxation time. At 600 K they hold only for a perfect crystal, since a real one's defects can outnumber so few carriers. At 300 K the gap is too wide for the sums to give them.", "A null Seebeck coefficient at one doping is where the Fermi level would lie over 0.5 eV beyond the gap, which wasn't calculated.", "The remaining notes are on the crystal's structure and ground state.", "In r²SCAN, a gap as narrow as this crystal's is often half the real one, or less."]}, "run_times": {"this_property": ["r²SCAN+SOC single point with band energies, 8 runs (20 atoms, 96 k-points): from 12 s (bands at 10 k-points) to 42 s (bands at 101 k-points) on 16 vCPUs (AMD EPYC), summing to 3.8 min.", "Gaussian-process model of a hybrid's correction to the bands, 3 runs: 1 s each on 4 vCPUs (Intel Xeon), summing to 3 s.", "HSE06+SOC single point with band energies, 2 runs (20 atoms, 24 k-points, light settings): 8.4 min (bands at 18 k-points) and 9.4 min (bands at 23 k-points) on 16 vCPUs.", "BoltzTraP2, band interpolation and Boltzmann transport (20 atoms, 6 bands, 494 irreducible k-points): 14 s on 4 vCPUs (Intel Xeon).", "BoltzTraP2, band interpolation and search for valleys (20 atoms, 6 bands, 494 irreducible k-points): 13 s on 4 vCPUs (Intel Xeon).", "Together these used 5.8 vCPU-hours."]}}